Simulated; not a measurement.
{"formula": "Pd3Au", "space_group": "Pm-3m", "property": "magnetic ordering temperature, exchange couplings and magnons", "method": {"name": "r²SCAN linear response, with a classical Monte Carlo", "program": "The DFT code and UppASD 6.0.2"}, "notes": ["The spins are turned slightly, with all the electrons free to relax, and the energy is mapped on E = −Σ J e·e over pairs of unit vectors, so a positive J favours parallel spins.", "The Curie–Weiss temperature is much rougher than an ordering temperature, and can have the wrong sign where couplings compete.", "A coupling's neighbours are the number of such pairs that an atom of its first site has, on average.", "The values leave out spin–orbit coupling."], "caution": "Some of these results are doubtful; see the notes after them.", "structure": {"cell": {"a": 3.964}, "sites": [["Pd", "3c", 0, 0.5, 0.5], ["Au", "1a", 0, 0, 0]], "relaxed_in": "r²SCAN", "starting_structure": "a calculated one from the Materials Project"}, "values": {"curie_temperature_K": 66, "mean_field_temperature_K": 91, "curie_weiss_temperature_K": 91, "model_keeps_the_order": true, "magnon_bandwidth_meV": 389, "mean_spins_with_what_they_induce_μB": {"Pd": 0.18}, "chief_couplings": [{"pair": "Pd–Pd", "distance_Å": 2.8, "neighbours": 8, "J_meV": 2.83}, {"pair": "Pd–Pd", "distance_Å": 3.96, "neighbours": 2, "J_meV": -0.09}, {"pair": "Pd–Pd", "distance_Å": 3.96, "neighbours": 4, "J_meV": -0.03}, {"pair": "Pd–Pd", "distance_Å": 4.85, "neighbours": 16, "J_meV": 0.06}, {"pair": "Pd–Pd", "distance_Å": 5.61, "neighbours": 12, "J_meV": 0.29}, {"pair": "Pd–Pd", "distance_Å": 6.27, "neighbours": 16, "J_meV": -0.06}, {"pair": "Pd–Pd", "distance_Å": 6.87, "neighbours": 8, "J_meV": -0.13}, {"pair": "Pd–Pd", "distance_Å": 7.42, "neighbours": 32, "J_meV": 0.04}, {"pair": "Pd–Pd", "distance_Å": 7.93, "neighbours": 2, "J_meV": -0.21}, {"pair": "Pd–Pd", "distance_Å": 7.93, "neighbours": 4, "J_meV": -0.16}]}, "ground_state": {"method": "r²SCAN", "program": "dft", "energy_above_hull_meV_per_atom": 0, "magnetic_order": "ferromagnetic", "kind_of_order_is_decided_in_this_method": false}, "notes_on_the_results": {"notes": ["In this calculation it is a metal.", "All of one atom's couplings add up to: Pd +23.6 meV. The model fades them out between 12 and 24 Å, and each sum is of the faded ones, though the chief couplings are given whole.", "In the model this order is stable against every small turn, so no spiral, canting or other order lies lower.", "Moments this small change their size as they turn, which the model leaves out, so the temperatures may be wrong by a factor of two or more.", "The magnons are from linear spin-wave theory without anisotropy, and the stiffness D of ħω = Dq² is 294 meV Å². That is an exchange stiffness A of 1.0 pJ/m. But the long waves depend too much on distant couplings for that to be given as a value. The higher magnons would be broadened by the electrons' spin flips. The model holds these small moments at a fixed size, so its magnons may be far off.", "The response is on a k-mesh of 1,372 points, with a smearing of 0.1 eV.", "A metal's distant couplings converge slowly. In our test on 142 metals of up to 16 atoms, by the force theorem, a k-mesh 1.5 times as fine, with the couplings faded out by 36 Å, changed the mean-field temperature by a median 1%. It changed those stiffnesses and magnon speeds that we would give as values by a median 3%, and one in ten by over 14%, and it reversed the order's stability against small turns in 9 of the metals.", "The remaining notes are on the crystal's structure and ground state.", "The gap with spin–orbit coupling isn't given, since it didn't pass our checks.", "The magnetic order is undecided, since the lowest states are too close to rank with confidence. DFT often gives a metal weak moments that the real one lacks, so this one's may not be real."]}, "run_times": {"this_property": ["r²SCAN single point (4 atoms, 256 k-points, spin-polarised, light settings): 4 s on 4 vCPUs (AMD EPYC).", "r²SCAN single point with exchange couplings (4 atoms, 1,372 k-points, spin-polarised): 8.8 min on 4 vCPUs (Intel Xeon).", "UppASD, classical Heisenberg Monte Carlo temperature scan with the model's ground state and spin waves (3 spins and 4,242 couplings per cell, supercells of some thousands of spins): 7.3 min on 4 vCPUs (AMD EPYC).", "Together these used 65 vCPU-minutes."]}}